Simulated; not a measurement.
{"material": "amorphous SiO₂/largely crystalline HfO₂ with an oxide layer of 75% Ba and 25% Ge", "family": "dipole layers between amorphous silica and largely crystalline hafnia", "design": {"dopant": "Ba", "codopant": "Ge", "share": 25}, "added_cations_1e14_per_cm2": {"Ba": 5.44, "Ge": 1.81}, "method": "Learned potentials made this structure. NEP89 quenched the two films, and PET-MAD relaxed them, and then, with every mass set to 25 u, melted the middle of the stack at 5000 K, held it at 3200 K for 4.5 ps, cooled it to 1400 K in 9 ps and then to 100 K, and relaxed it. r²SCAN at 500 eV (PAW, Γ point, dipole correction) then relaxed it for up to 12 steps, towards 0.12 eV/Å. Atoms tagged 0 stayed where the potentials put them, and those tagged 2 moved as one body. The undoped stacks' and crystalline oxides' values were calculated beforehand in the DFT code, with the same PAW files. A threshold shift is the vacuum step of a blank, which is the same stack with a layer of HfO₂, less this stack's.", "check_against_measurements": "This method missed its check: for six elements, differences between mean shifts were 0.32 V off, where 0.25 was allowed and predicting no change gives 0.44. That supports a large change's direction, and not its size. The other quantities are unchecked. No measured shift was compared for Ba. No measured shift was compared for Ge.", "limits": "There is no silicon channel, gate metal or fixed charge, and the layer was put at the interface by hand. The potentials have no explicit long-range electrostatics. PET-MAD's energies favour large dipoles more than r²SCAN's do, so it probably exaggerates differences between layers. The slab's free faces can set its gap. The melt's height is fixed by an assumed volume for each oxide, which the added thickness mostly repeats.", "note": "This is one small glass. Its step scatters from glass to glass by 0.6 to 1.2 V, depending on the layer, so only the mean of many is a prediction. A state's shares are as the DFT code divides it among the atoms, and another division would give other shares.", "zero_of_the_shifts": "The blank only adds HfO₂ to HfO₂, which should shift nothing, yet its vacuum step lies 0.26 ± 0.05 V from that of the stack with no layer, for an unknown cause. So the zero of these shifts is unsure by about that much, and those from the blank were mostly more negative than the measured ones.", "threshold_shift_of_all_cells_V": {"mean": -1.152, "standard_error": 0.093, "cells": 126, "mean_from_the_stack_with_no_layer": -0.889}, "r2SCAN": {"vacuum_step_hafnia_less_silica_eV": -0.504, "slab_gap_eV": 3.329, "highest_filled_state_shares": {"O": 0.93, "Si": 0.0, "Hf": 0.04, "Ba": 0.02, "Ge": 0.0}, "lowest_empty_state_shares": {"O": 0.56, "Si": 0.04, "Hf": 0.03, "Ba": 0.28, "Ge": 0.09}, "threshold_shift_V": -1.419, "largest_force_left_eV_per_angstrom": 0.087, "dopants": {"Ba": {"effective_coordination_number": 4.91, "oxygen_bond_angstrom": 2.668, "share_of_its_oxygens_on_Si": 0.46, "share_of_its_oxygens_on_Hf": 0.62}, "Ge": {"effective_coordination_number": 3.96, "oxygen_bond_angstrom": 1.752, "share_of_its_oxygens_on_Si": 0.57, "share_of_its_oxygens_on_Hf": 0.0}}, "Si_O_Si_bridges": 42, "oxygens_on_one_Si": 12, "O_O_bonds": 0}, "structure_from_the_learned_potentials": {"cell_angstrom": [10.5, 10.5, 30.0], "elements": "O O O O O Si O Si O O O O Si O Si O Si O Si O O O O Si O Si Si Si O Si O O O Si O Si Si O Si Si O O Si O O Si O Si O O O O O O O Si Si O O O O Si O O O O O O Si O O Si O O O O Hf O Hf Hf Hf Hf O O O O O O O Hf O O O O O O Hf O Hf Hf O O O O O O Hf O O O O Hf O Hf O O O Hf O Hf O O O O Hf O O O O O Hf Hf Hf O O Hf Hf O O Hf O Hf Hf Hf O O O Ba O O O O Ba O Ba Ba Ge O Ge Ba Ba O", "tags": "111010001010100110011111111010010001111111010010001100111010000001000010112111222221212221211121221211112122112121212222221122122212111112112112111111111111111111", "positions_angstrom": [[3.885, 1.603, 10.453], [2.608, 7.639, 10.011], [5.604, 5.538, 11.667], [7.817, 4.798, 8.201], [10.3, 4.114, 12.583], [1.522, 1.25, 6.45], [5.402, 3.393, 7.944], [4.64, 0.647, 6.581], [8.154, 0.66, 11.934], [2.52, 8.545, 5.63], [4.007, 4.442, 10.026], [1.077, 5.396, 6.931], [5.137, 0.801, 9.752], [9.558, 6.74, 8.162], [8.636, 4.002, 7.045], [1.991, 0.749, 12.12], [2.622, 7.594, 11.639], [3.071, 0.876, 6.336], [10.462, 2.067, 8.803], [1.313, 8.041, 12.369], [9.294, 6.473, 17.305], [7.479, 6.58, 9.982], [3.212, 8.795, 15.539], [9.091, 4.493, 11.599], [5.755, 10.204, 12.754], [9.891, 6.799, 15.856], [5.394, 9.02, 11.705], [1.106, 8.886, 6.347], [8.11, 5.607, 12.3], [4.436, 5.568, 5.949], [0.708, 10.421, 5.887], [9.159, 1.361, 9.547], [4.964, 9.688, 5.948], [10.241, 6.297, 6.743], [1.336, 2.779, 5.844], [7.129, 0.498, 13.264], [4.096, 4.972, 11.557], [6.515, 1.58, 10.107], [2.283, 1.078, 10.578], [2.529, 7.336, 15.782], [2.949, 6.026, 11.892], [9.626, 5.09, 10.191], [2.011, 4.146, 6.477], [0.918, 7.305, 15.694], [1.316, 8.785, 7.974], [4.153, 4.334, 8.429], [1.042, 2.143, 10.13], [5.995, 3.208, 6.42], [0.04, 7.7, 5.965], [4.352, 5.691, 7.57], [9.714, 5.354, 15.064], [8.982, 8.001, 15.304], [7.597, 3.036, 6.314], [9.241, 5.176, 6.075], [2.511, 10.209, 9.665], [8.017, 1.697, 10.665], [6.928, 6.431, 11.514], [9.753, 3.099, 7.786], [6.367, 6.66, 14.321], [5.626, 4.54, 5.555], [3.855, 8.33, 7.869], [4.02, 8.399, 6.239], [4.667, 7.1, 5.503], [5.421, 1.825, 5.816], [1.115, 1.322, 7.995], [5.308, 9.753, 10.267], [2.792, 3.655, 7.83], [5.012, 0.698, 8.165], [2.661, 8.774, 8.891], [3.067, 4.83, 5.435], [3.848, 3.934, 12.823], [8.626, 5.834, 9.131], [9.521, 2.613, 15.067], [7.544, 5.178, 18.832], [2.321, 2.001, 24.564], [4.146, 3.383, 15.413], [3.939, 9.681, 20.43], [5.764, 9.691, 15.925], [7.571, 8.398, 24.137], [2.319, 5.812, 23.042], [0.57, 8.399, 24.139], [0.571, 3.148, 24.139], [7.571, 6.925, 22.749], [9.466, 8.412, 20.64], [0.57, 9.65, 22.555], [9.324, 5.597, 20.935], [0.571, 1.677, 22.749], [5.822, 7.253, 24.563], [0.571, 4.4, 22.556], [5.921, 6.503, 19.002], [9.318, 9.692, 24.51], [9.408, 3.188, 19.983], [5.88, 5.488, 20.876], [6.017, 7.352, 17.054], [9.32, 2.001, 24.563], [9.316, 0.346, 20.935], [4.071, 8.398, 24.14], [7.57, 1.675, 22.749], [4.551, 8.833, 17.209], [5.82, 5.812, 23.041], [4.69, 8.124, 19.272], [2.289, 5.578, 20.95], [2.245, 3.095, 20.222], [3.001, 7.203, 17.347], [2.32, 7.251, 24.565], [4.267, 0.016, 18.425], [5.819, 0.562, 23.038], [9.32, 7.251, 24.564], [6.151, 2.844, 20.44], [4.062, 5.475, 18.997], [4.068, 4.398, 22.558], [0.569, 9.648, 20.199], [7.57, 9.649, 22.553], [2.247, 6.742, 19.246], [4.068, 9.648, 22.556], [0.357, 0.172, 18.53], [2.318, 9.693, 24.513], [2.32, 0.563, 23.04], [0.571, 6.926, 22.75], [9.32, 0.563, 23.038], [5.82, 2.002, 24.564], [5.82, 4.444, 24.515], [7.324, 10.444, 18.728], [2.376, 8.363, 20.439], [7.57, 3.147, 24.139], [4.07, 1.676, 22.75], [6.548, 1.861, 13.818], [4.07, 6.924, 22.753], [7.568, 4.399, 22.556], [2.317, 4.443, 24.516], [5.96, 1.521, 18.866], [9.321, 5.812, 23.04], [7.782, 9.611, 20.46], [5.795, 0.102, 20.845], [3.121, 6.12, 14.852], [9.35, 6.873, 19.332], [4.121, 3.988, 20.313], [9.32, 4.441, 24.512], [2.335, 0.35, 20.81], [6.947, 8.142, 15.256], [5.821, 9.693, 24.512], [0.624, 4.145, 20.533], [7.678, 4.114, 20.526], [4.07, 3.147, 24.14], [6.62, 7.977, 11.867], [7.9, 9.958, 14.215], [1.576, 3.675, 14.716], [10.43, 9.819, 12.994], [8.203, 3.19, 11.248], [0.666, 5.307, 18.909], [3.968, 8.429, 12.128], [0.56, 7.885, 18.872], [3.905, 1.114, 13.87], [7.434, 7.737, 19.543], [9.263, 3.826, 17.447], [2.266, 1.743, 18.035], [3.165, 4.415, 14.46], [4.361, 2.742, 18.747], [10.388, 3.884, 14.305], [6.574, 4.11, 14.97], [8.711, 0.338, 16.751], [7.094, 2.347, 17.502]]}, "structure_after_r2SCAN": {"cell_angstrom": [10.5, 10.5, 30.0], "elements": "O O O O O Si O Si O O O O Si O Si O Si O Si O O O O Si O Si Si Si O Si O O O Si O Si Si O Si Si O O Si O O Si O Si O O O O O O O Si Si O O O O Si O O O O O O Si O O Si O O O O Hf O Hf Hf Hf Hf O O O O O O O Hf O O O O O O Hf O Hf Hf O O O O O O Hf O O O O Hf O Hf O O O Hf O Hf O O O O Hf O O O O O Hf Hf Hf O O Hf Hf O O Hf O Hf Hf Hf O O O Ba O O O O Ba O Ba Ba Ge O Ge Ba Ba O", "tags": "111010001010100110011111111010010001111111010010001100111010000001000010112111222221212221211121221211112122112121212222221122122212111112112112111111111111111111", "positions_angstrom": [[3.882, 1.674, 10.39], [2.626, 7.645, 10.016], [5.696, 5.672, 11.633], [7.817, 4.798, 8.201], [10.466, 4.253, 12.498], [1.522, 1.25, 6.45], [5.402, 3.393, 7.944], [4.64, 0.647, 6.581], [8.074, 0.689, 11.842], [2.52, 8.545, 5.63], [4.09, 4.461, 10.028], [1.077, 5.396, 6.931], [5.17, 0.896, 9.741], [9.558, 6.74, 8.162], [8.636, 4.002, 7.045], [2.066, 0.775, 12.103], [2.714, 7.58, 11.648], [3.071, 0.876, 6.336], [10.462, 2.067, 8.803], [1.428, 8.006, 12.424], [10.004, 6.841, 17.255], [7.544, 6.641, 9.982], [3.95, 8.98, 15.48], [9.191, 4.541, 11.574], [5.802, 10.214, 12.88], [10.546, 7.14, 15.78], [5.479, 9.092, 11.75], [1.106, 8.886, 6.347], [8.238, 5.676, 12.258], [4.436, 5.568, 5.949], [0.708, 10.421, 5.887], [9.147, 1.384, 9.531], [4.964, 9.688, 5.948], [10.241, 6.297, 6.743], [1.336, 2.779, 5.844], [7.202, 0.53, 13.268], [4.234, 5.01, 11.552], [6.511, 1.764, 10.041], [2.313, 1.102, 10.559], [3.177, 7.568, 15.755], [3.042, 6.011, 11.9], [9.667, 5.073, 10.125], [2.011, 4.146, 6.477], [1.568, 7.659, 15.663], [1.316, 8.785, 7.974], [4.153, 4.334, 8.429], [1.037, 2.138, 10.128], [5.995, 3.208, 6.42], [0.04, 7.7, 5.965], [4.352, 5.691, 7.57], [10.331, 5.711, 14.985], [9.599, 8.296, 15.175], [7.597, 3.036, 6.314], [9.241, 5.176, 6.075], [2.522, 10.217, 9.657], [8.006, 1.777, 10.637], [7.039, 6.529, 11.539], [9.753, 3.099, 7.786], [6.901, 6.814, 14.306], [5.626, 4.54, 5.555], [3.855, 8.33, 7.869], [4.02, 8.399, 6.239], [4.667, 7.1, 5.503], [5.421, 1.825, 5.816], [1.115, 1.322, 7.995], [5.393, 9.9, 10.348], [2.792, 3.655, 7.83], [5.012, 0.698, 8.165], [2.661, 8.774, 8.891], [3.067, 4.83, 5.435], [4.118, 3.99, 12.84], [8.626, 5.834, 9.131], [9.752, 2.997, 15.035], [8.34, 5.496, 18.832], [3.125, 2.27, 24.56], [4.375, 3.473, 15.481], [4.704, 9.957, 20.432], [6.536, 9.888, 16.083], [8.374, 8.668, 24.133], [3.123, 6.082, 23.038], [1.374, 8.669, 24.136], [1.374, 3.418, 24.135], [8.374, 7.195, 22.745], [10.221, 8.695, 20.622], [1.373, 9.92, 22.551], [10.116, 5.887, 20.925], [1.375, 1.946, 22.745], [6.625, 7.523, 24.559], [1.375, 4.669, 22.552], [6.689, 6.786, 19.014], [10.122, 9.962, 24.506], [10.165, 3.487, 19.94], [6.671, 5.77, 20.875], [6.65, 7.497, 17.049], [10.123, 2.27, 24.559], [10.123, 0.628, 20.933], [4.875, 8.668, 24.136], [8.373, 1.945, 22.745], [5.223, 9.057, 17.23], [6.623, 6.081, 23.037], [5.396, 8.367, 19.26], [3.088, 5.839, 20.936], [2.988, 3.383, 20.215], [3.661, 7.419, 17.309], [3.124, 7.521, 24.561], [5.012, 0.275, 18.428], [6.623, 0.832, 23.034], [10.124, 7.521, 24.56], [6.964, 3.119, 20.402], [4.84, 5.742, 18.982], [4.872, 4.668, 22.554], [1.343, 9.925, 20.189], [8.373, 9.919, 22.549], [3.016, 7.018, 19.25], [4.872, 9.918, 22.552], [1.141, 0.413, 18.512], [3.121, 9.963, 24.509], [3.123, 0.833, 23.036], [1.374, 7.196, 22.746], [10.124, 0.833, 23.034], [6.624, 2.272, 24.56], [6.623, 4.713, 24.511], [8.164, 10.834, 18.731], [3.144, 8.642, 20.444], [8.374, 3.417, 24.136], [4.874, 1.946, 22.746], [6.678, 1.887, 13.883], [4.874, 7.194, 22.749], [8.372, 4.668, 22.552], [3.121, 4.712, 24.512], [6.689, 1.802, 18.86], [10.124, 6.082, 23.036], [8.57, 9.931, 20.449], [6.578, 0.374, 20.829], [3.617, 6.255, 14.847], [10.103, 7.176, 19.316], [4.853, 4.286, 20.32], [10.123, 4.711, 24.508], [3.126, 0.63, 20.807], [7.54, 8.26, 15.262], [6.624, 9.963, 24.508], [1.374, 4.434, 20.518], [8.452, 4.411, 20.528], [4.874, 3.417, 24.136], [6.748, 8.092, 11.825], [8.158, 10.019, 14.064], [1.888, 3.816, 14.574], [10.414, 9.801, 12.617], [8.303, 3.219, 11.294], [1.425, 5.586, 18.882], [4.075, 8.412, 12.082], [1.332, 8.146, 18.894], [3.97, 1.252, 13.865], [8.176, 8.08, 19.492], [9.981, 4.164, 17.42], [2.997, 2.026, 18.035], [3.497, 4.548, 14.472], [5.096, 3.02, 18.774], [10.708, 4.168, 14.215], [6.905, 4.106, 15.158], [9.234, 0.62, 16.575], [7.696, 2.658, 17.396]]}, "run_times": ["melt and quench of 2 cells with the learned potential PET-MAD, 64 runs (162 atoms): 2,371 to 5,927 s each on 4 vCPUs (AMD EPYC, Intel Xeon).", "r²SCAN relaxation, 126 runs (162 atoms): 121 to 983 s each on 16 vCPUs (AMD EPYC, Intel Xeon).", "HSE06 single point, 4 runs (162 atoms): 377 to 1,024 s each on 16 vCPUs (AMD EPYC, Intel Xeon).", "r²SCAN relaxation (162 atoms): 635 s on 16 vCPUs (AMD EPYC)."]}